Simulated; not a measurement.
{"formula": "RhIrPt", "space_group": "I4mm", "property": "Bader charges", "method": {"name": "r²SCAN, with Bader's analysis of the density", "program": "our DFT code", "known_error": "In our tests on over 100 crystals, our DFT code's and VASP's mean charges of an element differed by 0.01 e in the median, and by about 0.3 e at most, in perchlorates, where our DFT code's match a calculation with all the electrons."}, "notes": ["A Bader charge is not an oxidation state: in a salt it's usually smaller, and in an alloy it also counts how the atoms share the space.", "Our own script averages the atoms' charges, and gives any maximum of the density on a bond between two like atoms of a non-metal or metalloid to those atoms.", "Electrons between the atoms, as in an electride, count as an atom's unless the density has a maximum there.", "The values leave out spin–orbit coupling."], "structure": {"cell": {"a": 2.726, "c": 11.642}, "sites": [["Rh", "2a", 0, 0, 0], ["Ir", "2a", 0, 0, 0.3439], ["Pt", "2a", 0, 0, 0.6731]], "relaxed_in": "r²SCAN", "starting_structure": "a calculated one from the Alexandria database"}, "values": {"mean_charges_e": {"Rh": 0.15, "Ir": 0.03, "Pt": -0.18}, "mean_basin_volumes_Å3": {"Rh": 13.2, "Ir": 14.6, "Pt": 15.5}}, "ground_state": {"method": "r²SCAN", "program": "our DFT code", "energy_above_hull_meV_per_atom": 43, "magnetic_order": "none"}, "run_times": {"this_property": ["Our DFT code, r²SCAN single point with Bader charges (3 atoms, 4,608 k-points): 26 s on 4 vCPUs (Intel Xeon)."]}}